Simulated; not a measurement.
{"title": "A matched pair for the selective deposition of Mo: MoO₂Cl₂, with no inhibitor, on oxidised Mo and on HfO₂", "precursor": "MoO₂Cl₂ [dichlorodioxomolybdenum]", "co-reactant": "H₂ [hydrogen]", "series": ["Selective deposition: MoO₂Cl₂ [dichlorodioxomolybdenum], with no inhibitor, on two surfaces. The first is each member in turn, and the second is amorphous HfO₂ with 6.7 OH per nm²"], "method": "Plane-wave PAW DFT, on periodic slabs. Learned potentials quenched any glass and proposed the poses and paths, and r²SCAN+rVV10 refined the lowest, so it gives the structures, bond lengths and charges. The other functionals' energies are single points on those structures, with hybrids only where the slab has a gap. A lower pose or path may exist, and only a few sorts of first reaction were searched.", "known_errors": "Such calculations failed our test of whether they predict a measured selectivity. A kinetic rule, which we fixed beforehand, turned their energies into a call of growth on one surface, on the other, or with no selectivity. It was right for 22 of 50 published cases (44%), where always saying “no selectivity” is right for 25. Of the 25 selective cases it got 6 and had 3 backwards, and it called 9 of the other 25 selective. Where all the functionals agreed it was right for 19 of 38. On 24 further cases it got 11, as does that same guess. This tests the slabs, the energies and that rule together, and says nothing of any one energy's accuracy. The simpler comparisons of rates that are given here weren't tested themselves, and neither they nor the methods' agreement should be read as a forecast of whether or where a film grows. Each surface is one small, ideal patch, which is taken to stay as it is. A rate is that of the most reactive site that was found, however scarce, so a face with few such sites can seem as reactive as one with many. Steps, grain boundaries, dirt, later reactions, the precursor's decomposition in the gas and the growth of nuclei are left out, so a ratio of first steps' rates isn't a film's selectivity. This method's transition states missed our check against measurements: r²SCAN+rVV10 put 18 of 19, mostly of small molecules on silicon and metals, lower against the gas than experiments do, and was off by 0.38 eV on average (76% of their mean size, or 3.7 decades in a rate at 250 °C), and rev-vdW-DF2 by 0.30 eV (59%). A second check judged r²SCAN+rVV10's mean errors by pass marks that we fixed beforehand. Its measurements are mostly of small molecules, and its desorptions mostly of weakly bound ones, near 200 K. The 55 free-energy barriers to desorption from metals were 22% off, mostly too high, which passes, but is no better than guessing one value for all (rev-vdW-DF2 was 30% off, mostly too low, and misses). Without Au and Ag r²SCAN+rVV10's error is 32%, which would miss. The 31 on bare oxides and graphite were 18% off, which passes (rev-vdW-DF2 was 29% off, and misses). The 20 prefactors of desorption were 1.5 decades off, mostly too high, which only just passes, but is no better than guessing one value for all. The 16 free-energy barriers to a first reaction on metals were 26% off, mostly too low, which misses (rev-vdW-DF2 was 26% off, mostly too low, and misses). The 14 free-energy barriers to a layer's decomposition on metals were 51% off, mostly too high, which misses, and is no better than guessing one value for all (rev-vdW-DF2 was 50% off, and misses). The worst was four times too high, in a perfect layer that left its fragments no free site, and 3 more layers gave no value. The 10 chances that a precursor reacts at a collision were 4.2 decades off, too high in 8, which misses, and is no better than guessing one value for all (rev-vdW-DF2 was 4.0 decades off, too high in 8, and misses). About half of those references are our estimates from the dose that saturates a face, whereas the calculation is for its best site. The 12 chances that H₂ or CH₄ reacts at a collision with a metal were 1.6 decades off, too high in 12, which passes (rev-vdW-DF2 was 1.0 decades off, too high in 10, and passes). The 43 full layers' densities were 27% off, which misses. On metals the outcome was right for 42 of 43 molecules that react on heating, and 18 of 27 that leave whole, which misses. Another 5 of its slowest cases hadn't ended. No rate was checked for a precursor of Mo, Ru or Hf, on a native oxide, or for any precursor on a layer.", "definitions": "Energies are electronic ones, in eV, with no zero-point term. A binding energy, a top and a reaction energy count from the surface and the molecule apart, and are negative where they lie lower. A reaction's top is its highest saddle, or what stands in for one, and its products may lie higher still. Its barrier is that top above the whole molecule's bound state, as it's given. No barrier was searched between that state and the gas or a path's start, so the desorption barrier is taken as the binding's size. A reaction's values are those of the site where its path was followed, and its product may lie lower at another. A table of the fastest reaction's rates takes each method's own fastest at each temperature. A star marks what is bound to the surface, and ·H a molecule or ligand that has taken up a hydrogen.", "rates": {"about": "Rates are by transition-state theory, from each named method's energies on r²SCAN+rVV10's structures, with a value for each temperature. The spread is the range of the methods' logarithms. rev-vdW-DF2 and optB88-vdW are close kin, so their agreement shows little. Gases are ideal, with their translation, rigid rotation, symmetry number and spin. Calculated vibrations are r²SCAN+rVV10's harmonic ones, of the whole molecule and of the surface's light atoms that it engages. A small imaginary one counts as real, and any under 50 cm⁻¹ is raised to that. Estimated vibrations come from a rule of ours, which turns a gas's rigid motions into soft vibrations and is fitted to calculated ones, so their prefactors are only typical ones. On 919 calculated states, most of them outside that fit, it misses the free energy's thermal part by 12% on average (about 13-fold in a rate at 280 °C), and by far more with bulky ligands, so it's shifted to match a like calculated state where there is one. Where H₂ meets a precursor's fragment, the estimate for a top or an added product is instead the median of the like calculated ones, which misses those by 7% on average. Every site is taken to cover 0.2 nm², to match the calculated one, to ignore its neighbours and to trap each molecule that strikes it while it's empty. Desorption follows from that by detailed balance. “At once” marks a constant over kT/h, about 10¹³ s⁻¹, where this theory fails and no spread is given. A reaction's rate is how fast an unreacted site is converted for good, if that were its only reaction. A product can fall back until its by-product leaves, or until a further step uses it up, which is assumed to take a second. Only the time that a site spends unreacted is counted, so a rate can exceed that step's. The rate includes the wait for a molecule, so it can't exceed the collisions, and methods that all reach that limit may still differ on the barrier. Tunnelling, other conformers and a weakly bound molecule's free gliding are left out, so the spread isn't the whole error. These are single steps on an ideal face, and not rates of growth.", "celsius": [250, 400, 550], "pressures_Pa": {"co-reactant": 100}}, "surfaces": {"oxidised Mo": {"is": "amorphous MoO₃ with 4.1 OH per nm² (a model of molybdenum's native oxide)", "note": "This is one patch of 1.5 nm² of one glass, whose sites differ from each other and from other patches'. It has a hollow about 5 Å deep. All of its Mo is Mo(VI), where a real native oxide has lower oxides and the metal beneath it, which can take or give electrons.", "slab's_band_edges_from_the_vacuum_eV": {"r²SCAN+rVV10": {"highest_filled": -8.36, "lowest_empty": -6.07}, "HSE06-D3(BJ)": {"highest_filled": -9.15, "lowest_empty": -5.84}}}, "HfO₂": {"is": "amorphous HfO₂ with 6.7 OH per nm²", "note": "This is one patch of 1.2 nm² of one glass, whose sites differ from each other and from other patches'.", "slab's_band_edges_from_the_vacuum_eV": {"r²SCAN+rVV10": {"highest_filled": -5.69, "lowest_empty": -1.4}, "HSE06-D3(BJ)": {"highest_filled": -6.39, "lowest_empty": -1.07}}}}, "precursor_on_the_clean_surfaces": {"oxidised Mo": {"cell": "1.46 nm², 105 atoms before the gas, 1×1 k-points and 540 eV", "doubts": ["Some of these results are doubtful; see the notes after them."], "whole_molecule": {"held_by": "1 bond between its Mo and the face's O and 2 hydrogen bonds between its O and the face's H", "shortest_distances_Å": {"its Mo to the face's O": 2.22, "its O to the face's H": 1.77}, "its_most_stretched_bond": "Mo–O, by 4%", "bader_charge_of_the_bound_molecule_e": -0.01, "binding_energy_eV": {"r²SCAN+rVV10": -0.94, "rev-vdW-DF2": -0.75, "optB88-vdW": -0.94, "HSE06-D3(BJ)": -0.81, "ωB97M-V": -0.69, "spread": "0.25 eV (27%)"}, "vibrations": "calculated", "desorption": {"log10_prefactor_per_second_at_400_C": 17.4, "log10_rate_constant_per_second": {"r²SCAN+rVV10": [9.6, 11.3, 12.4], "rev-vdW-DF2": [11.4, 12.7, "at once"], "optB88-vdW": [9.5, 11.3, 12.4], "HSE06-D3(BJ)": [10.8, 12.3, 13.2], "ωB97M-V": [12.0, "at once", "at once"], "spread": [null, null]}}}, "fastest_reaction_by_r²SCAN+rVV10_at_400_C": {"equation": "O–H* + MoO₂Cl₂ → O–MoO₂Cl* + HCl", "doubts": ["Some of these results are doubtful; see the notes after them."], "sort": "exchange of its Cl with the face's O–H", "lengths_at_its_top_Å": {"O–H, parting": 1.4, "H–Cl, forming": 1.43, "Mo–O, forming": 1.93}, "barrier_eV": {"rev-vdW-DF2": 0.92, "optB88-vdW": 0.94, "HSE06-D3(BJ)": 1.07, "ωB97M-V": 1.01}, "reaction_energy_with_the_by_product_in_the_gas_eV": {"r²SCAN+rVV10": 0.02, "rev-vdW-DF2": 0.11, "optB88-vdW": -0.05, "HSE06-D3(BJ)": -0.19, "ωB97M-V": -0.05, "spread": "0.30 eV"}, "vibrations": "calculated and estimated", "log10_prefactor_per_second_at_400_C": 13.3, "notes_on_the_results": {"doubts": ["A constrained structure stands in for its transition state, so its rate is rough."]}}, "log10_rate_of_the_fastest_reaction_per_site_per_second": {"r²SCAN+rVV10": [-1.0], "rev-vdW-DF2": [-2.8, -2.3, -1.9], "optB88-vdW": [-1.0, -0.8], "HSE06-D3(BJ)": [-3.7, -3.0, -2.4], "ωB97M-V": [-4.4, -3.5, -2.8]}, "other_reactions": [{"equation": "MoO₂Cl₂ → MoO₂Cl* + Cl*", "doubts": ["Its top is the highest structure on the lowest way through all that DFT's search calculated, and may be no true saddle."], "r²SCAN+rVV10": {"reaction_energy_eV": -0.61}, "notes_on_the_results": {"doubts": ["At 400 °C its product mostly falls back."]}}, {"equation": "O–H* + MoO₂Cl₂ → O–MoOCl₂(OH)*", "no_result": "DFT followed it, but its top, its product or its rate was unsound, so its values are left out. As calculated it wasn't clearly faster than those that are given, though it might be."}], "notes_on_the_results": {"doubts": ["D3's coefficients for Mo switch near these structures, by a step of about 0.18 eV for each such atom, so HSE06-D3(BJ)'s values are less sure."]}}, "HfO₂": {"cell": "1.19 nm², 105 atoms before the gas, 1×1 k-points and 540 eV", "doubts": ["Some of these results are doubtful; see the notes after them."], "whole_molecule": {"held_by": "2 bonds between its Mo and the face's O, 1 bond between its O and the face's Hf, 1 hydrogen bond between its Cl and the face's H and 1 hydrogen bond between its O and the face's H", "shortest_distances_Å": {"its Mo to the face's O": 2.07, "its O to the face's Hf": 2.21, "its Cl to the face's H": 2.14}, "its_most_stretched_bond": "Mo–Cl, by 9%", "bader_charge_of_the_bound_molecule_e": -0.22, "binding_energy_eV": {"r²SCAN+rVV10": -1.92, "optB88-vdW": -1.7, "HSE06-D3(BJ)": -1.88, "ωB97M-V": -1.86}, "vibrations": "calculated", "desorption": {"log10_prefactor_per_second_at_400_C": 18.1, "log10_rate_constant_per_second": {"r²SCAN+rVV10": [0.8, 4.7, 7.1], "rev-vdW-DF2": [4.8, 7.8, 9.7], "optB88-vdW": [3.0, 6.4, 8.5], "HSE06-D3(BJ)": [1.3, 5.0, 7.4], "ωB97M-V": [1.4, 7.5]}}}, "fastest_reaction_by_r²SCAN+rVV10_at_400_C": {"equation": "O–H* + MoO₂Cl₂ → O–MoO₂Cl* + HCl", "doubts": ["Some of these results are doubtful; see the notes after them."], "sort": "exchange of its Cl with the face's O–H", "lengths_at_its_top_Å": {"O–H, parting": 1.37, "H–Cl, forming": 1.44, "Mo–O, forming": 1.89}, "barrier_eV": {"r²SCAN+rVV10": 0.59, "rev-vdW-DF2": 0.48, "optB88-vdW": 0.54, "HSE06-D3(BJ)": 0.46, "ωB97M-V": 0.71, "spread": "0.25 eV (42%)"}, "reaction_energy_with_the_by_product_in_the_gas_eV": {"r²SCAN+rVV10": -1.02, "rev-vdW-DF2": -0.77, "optB88-vdW": -0.89, "HSE06-D3(BJ)": -1.1, "ωB97M-V": -1.01, "spread": "0.33 eV (32%)"}, "the_same_with_the_product_settled_to_a_lower_form_which_the_rates_do_not_use_eV": {"r²SCAN+rVV10": -1.22, "rev-vdW-DF2": -0.93, "optB88-vdW": -1.05, "HSE06-D3(BJ)": -1.31, "ωB97M-V": -1.21, "spread": "0.38 eV (31%)"}, "desorption_barrier_of_the_by_product_eV": {"r²SCAN+rVV10": 0.36, "rev-vdW-DF2": 0.33, "optB88-vdW": 0.36, "HSE06-D3(BJ)": 0.38, "ωB97M-V": 0.28, "spread": "0.10 eV (28%)"}, "vibrations": "calculated", "log10_prefactor_per_second_at_400_C": 12.4, "notes_on_the_results": {"doubts": ["An approximate top stands in for its transition state, so its rate is rough.", "Its top is a saddle that a separate search of ours found, and wasn't converged again here."]}}, "log10_rate_of_the_fastest_reaction_per_site_per_second": {"r²SCAN+rVV10": [4.2, 4.2, 4.1], "rev-vdW-DF2": [4.2, 4.2, 4.0], "optB88-vdW": [4.2, 4.2, 4.1], "HSE06-D3(BJ)": [4.2, 4.2, 4.1], "ωB97M-V": [4.2, 4.2, 4.1], "spread": [0.0, 0.0, 0.1]}, "other_reactions": [{"equation": "MoO₂Cl₂ → MoO₂Cl* + Cl*", "doubts": ["Some of these results are doubtful; see the notes after them."], "r²SCAN+rVV10": {"reaction_energy_eV": -1.87}, "notes_on_the_results": {"doubts": ["At 400 °C its product mostly falls back.", "One of its bonds parts where no saddle was located, so its saddle is that of another stage.", "Its saddle is very loose, or another motion's."]}}, {"equation": "O–H* + MoO₂Cl₂ → O–MoOCl₂(OH)*", "doubts": ["Some of these results are doubtful; see the notes after them."], "r²SCAN+rVV10": {"reaction_energy_eV": -1.96}, "notes_on_the_results": {"doubts": ["At 400 °C its product mostly falls back.", "Its reaction energy is that of a lower form of the product, to which no way was calculated."]}}], "notes_on_the_results": {"doubts": ["D3's coefficients for Mo switch near these structures, by a step of about 0.09 eV for each such atom, so HSE06-D3(BJ)'s values are less sure."]}}}, "co_reactant_on_the_clean_surface": {"oxidised Mo": {"cell": "1.46 nm², 105 atoms before the gas, 1×1 k-points and 540 eV", "doubts": ["Some of these results are doubtful; see the notes after them."], "whole_molecule": {"held_by": "no bond or hydrogen bond, going by distances", "shortest_distances_Å": {"its H to the face's H": 2.06}, "bader_charge_of_the_bound_molecule_e": 0.01, "binding_energy_eV": {"r²SCAN+rVV10": -0.12, "rev-vdW-DF2": -0.12, "optB88-vdW": -0.14, "HSE06-D3(BJ)": -0.16, "ωB97M-V": -0.12, "spread": "0.04 eV (33%)"}, "vibrations": "calculated", "desorption": {"log10_prefactor_per_second_at_400_C": 13.1, "log10_rate_constant_per_second": {"r²SCAN+rVV10": ["at once", 13.1, 13.1], "rev-vdW-DF2": ["at once", "at once", 13.1], "optB88-vdW": [12.9, 13.0, 13.0], "HSE06-D3(BJ)": [12.7, 12.8, 12.9], "ωB97M-V": ["at once", 13.1, 13.1], "spread": [null, null, 0.2]}}}, "fastest_reaction_by_r²SCAN+rVV10_at_400_C": {"equation": "OH* + H₂ → H* + H₂O", "doubts": ["Its top is the highest structure on the lowest way through all that DFT's search calculated, and may be no true saddle.", "Some of these results are doubtful; see the notes after them."], "sort": "condensation of its H–H with the face's O–H group", "lengths_at_its_top_Å": {"H–H, parting": 1.04, "H–O, forming": 1.22, "Mo–H, forming": 2.0}, "barrier_eV": {"r²SCAN+rVV10": 1.15, "rev-vdW-DF2": 1.14, "optB88-vdW": 1.17, "HSE06-D3(BJ)": 1.1, "ωB97M-V": 1.41, "spread": "0.31 eV (27%)"}, "top_eV": {"r²SCAN+rVV10": 1.03, "rev-vdW-DF2": 1.02, "optB88-vdW": 1.03, "HSE06-D3(BJ)": 0.94, "ωB97M-V": 1.29, "spread": "0.35 eV (34%)"}, "reaction_energy_with_the_by_product_in_the_gas_eV": {"r²SCAN+rVV10": 1.98, "rev-vdW-DF2": 1.87, "optB88-vdW": 1.92, "HSE06-D3(BJ)": 1.58, "ωB97M-V": 1.69, "spread": "0.40 eV (20%)"}, "desorption_barrier_of_the_by_product_eV": {"r²SCAN+rVV10": 1.81, "rev-vdW-DF2": 1.64, "optB88-vdW": 1.67, "HSE06-D3(BJ)": 1.67, "ωB97M-V": 1.6, "spread": "0.21 eV (12%)"}, "vibrations": "calculated", "log10_prefactor_per_second_at_400_C": 10.6, "notes_on_the_results": {"doubts": ["An approximate top stands in for its transition state, so its rate is rough."]}}, "log10_rate_of_the_fastest_reaction_per_site_per_second": {"rev-vdW-DF2": [-11.6, -7.4, -4.8], "optB88-vdW": [-12.1, -7.8], "HSE06-D3(BJ)": [-8.8, -5.3, -3.2], "ωB97M-V": [-6.6, -4.7]}, "other_reactions": [{"equation": "H₂ → H* + H*", "doubts": ["Some of these results are doubtful; see the notes after them."], "r²SCAN+rVV10": {"top_eV": 1.52, "reaction_energy_eV": 1.02}, "notes_on_the_results": {"doubts": ["At 400 °C its product mostly falls back.", "Its reaction energy is that of a lower form of the product, to which no way was calculated."]}}], "notes_on_the_results": {"doubts": ["D3's coefficients for Mo switch near these structures, by a step of about 0.18 eV for each such atom, so HSE06-D3(BJ)'s values are less sure."]}}}, "co_reactant_on_what_the_precursor_leaves_at_250_C": {"oxidised Mo": {"the_fragment": "It's the product of O–H* + MoO₂Cl₂ → O–MoO₂Cl* + HCl. The fragment is taken as given. By r²SCAN+rVV10 at 250 °C and 10 Pa it forms at 10^-1.5 s⁻¹ for each site. That first reaction has doubts of its own. ·H₂ marks a ligand that has taken up two hydrogens. An atom that is called the face's may be the fragment's.", "cell": "1.46 nm², 108 atoms before the gas, 1×1 k-points and 540 eV", "doubts": ["Some of these results are doubtful; see the notes after them."], "whole_molecule": {"held_by": "no bond or hydrogen bond, going by distances", "shortest_distances_Å": {"its H to the face's O": 2.76}, "bader_charge_of_the_bound_molecule_e": 0.0, "binding_energy_eV": {"r²SCAN+rVV10": -0.04, "rev-vdW-DF2": -0.05, "optB88-vdW": -0.06, "HSE06-D3(BJ)": -0.04, "spread": "0.02 eV"}, "vibrations": "calculated", "desorption": {"log10_prefactor_per_second_at_400_C": 11.4, "log10_rate_constant_per_second": {"r²SCAN+rVV10": [12.1, 11.9, 11.8], "rev-vdW-DF2": [12.0, 11.9, 11.8], "optB88-vdW": [11.9, 11.8, 11.7], "HSE06-D3(BJ)": [12.1, 12.0, 11.8], "spread": [0.2, 0.2, 0.1]}}}, "fastest_reaction_by_r²SCAN+rVV10_at_400_C": {"equation": "MoO₂Cl* + H₂ → MoHO₂* + HCl", "doubts": ["Its top is the highest structure on the lowest way through all that DFT's search calculated, and may be no true saddle.", "Some of these results are doubtful; see the notes after them."], "sort": "transfer of its hydrogen to the fragment's Cl", "lengths_at_its_top_Å": {"H–H, parting": 1.13, "H–Cl, forming": 1.48, "Mo–H, forming": 1.82}, "barrier_eV": {"r²SCAN+rVV10": 1.26, "rev-vdW-DF2": 1.29, "optB88-vdW": 1.34, "HSE06-D3(BJ)": 1.24, "spread": "0.10 eV (8%)"}, "top_eV": {"r²SCAN+rVV10": 1.21, "rev-vdW-DF2": 1.24, "optB88-vdW": 1.27, "ωB97M-V": 1.3}, "reaction_energy_with_the_by_product_in_the_gas_eV": {"r²SCAN+rVV10": 1.28, "rev-vdW-DF2": 1.23, "optB88-vdW": 1.31, "HSE06-D3(BJ)": 1.14, "ωB97M-V": 1.06, "spread": "0.25 eV (20%)"}, "the_same_with_the_product_settled_to_a_lower_form_which_the_rates_do_not_use_eV": {"r²SCAN+rVV10": 1.09, "rev-vdW-DF2": 1.09, "optB88-vdW": 1.14, "HSE06-D3(BJ)": 1.01, "ωB97M-V": 0.89, "spread": "0.25 eV (23%)"}, "desorption_barrier_of_the_by_product_eV": {"r²SCAN+rVV10": 0.36, "rev-vdW-DF2": 0.27, "optB88-vdW": 0.36, "HSE06-D3(BJ)": 0.31, "ωB97M-V": 0.31, "spread": "0.09 eV (25%)"}, "vibrations": "calculated and estimated", "log10_prefactor_per_second_at_400_C": 9.1, "notes_on_the_results": {"doubts": ["An approximate top stands in for its transition state, so its rate is rough."]}}, "log10_rate_of_the_fastest_reaction_per_site_per_second": {"r²SCAN+rVV10": [-8.6, -5.9, -4.1], "rev-vdW-DF2": [-8.8, -6.0, -4.2], "optB88-vdW": [-9.1, -6.3, -4.5], "HSE06-D3(BJ)": [-8.5, -5.8, -4.0], "spread": [0.6, 0.5, 0.5]}, "other_reactions": [{"equation": "MoO₂Cl* + H₂ → MoHOCl(OH)*", "r²SCAN+rVV10": {"top_eV": 1.42, "reaction_energy_eV": 0.17}, "notes_on_the_results": {"doubts": ["At 400 °C its product mostly falls back."]}}, {"equation": "MoO₂Cl* + H₂ → (MoO₂Cl·H₂)*, with its H–H bond parted", "r²SCAN+rVV10": {"top_eV": 1.65, "reaction_energy_eV": -0.98}}], "notes_on_the_results": {"doubts": ["D3's coefficients for Mo switch near these structures, by a step of about 0.18 eV for each such atom, so HSE06-D3(BJ)'s values are less sure."]}}, "HfO₂": {"the_fragment": "It's the product of O–H* + MoO₂Cl₂ → O–MoO₂Cl* + HCl. The fragment is taken as given. By r²SCAN+rVV10 at 250 °C and 10 Pa it forms at 10^4.2 s⁻¹ for each site. That first reaction has doubts of its own. An atom that is called the face's may be the fragment's.", "cell": "1.19 nm², 108 atoms before the gas, 1×1 k-points and 540 eV", "doubts": ["Some of these results are doubtful; see the notes after them."], "whole_molecule": {"held_by": "no bond or hydrogen bond, going by distances", "shortest_distances_Å": {"its H to the face's Hf": 3.26}, "bader_charge_of_the_bound_molecule_e": 0.0, "binding_energy_eV": {"r²SCAN+rVV10": -0.11, "rev-vdW-DF2": -0.09, "optB88-vdW": -0.12, "HSE06-D3(BJ)": -0.13, "ωB97M-V": -0.13, "spread": "0.04 eV (36%)"}, "vibrations": "calculated", "desorption": {"log10_prefactor_per_second_at_400_C": 12.9, "log10_rate_constant_per_second": {"r²SCAN+rVV10": [12.9, 12.9, 12.9], "rev-vdW-DF2": ["at once", 13.1, 13.0], "optB88-vdW": [12.8, 12.9, 12.8], "HSE06-D3(BJ)": [12.7, 12.8, 12.8], "ωB97M-V": [12.7, 12.8, 12.8], "spread": [null, 0.3, 0.2]}}}, "fastest_reaction_by_r²SCAN+rVV10_at_400_C": {"equation": "MoO₂Cl* + H₂ → MoHO₂* + HCl", "sort": "transfer of its hydrogen to the fragment's Cl", "lengths_at_its_top_Å": {"H–H, parting": 0.98, "H–Cl, forming": 1.57, "Mo–H, forming": 1.86}, "barrier_eV": {"r²SCAN+rVV10": 1.25, "rev-vdW-DF2": 1.19, "optB88-vdW": 1.25, "HSE06-D3(BJ)": 1.26, "ωB97M-V": 1.45, "spread": "0.26 eV (21%)"}, "top_eV": {"r²SCAN+rVV10": 1.14, "rev-vdW-DF2": 1.1, "optB88-vdW": 1.13, "HSE06-D3(BJ)": 1.13, "ωB97M-V": 1.32, "spread": "0.22 eV (19%)"}, "reaction_energy_with_the_by_product_in_the_gas_eV": {"r²SCAN+rVV10": 1.45, "rev-vdW-DF2": 1.33, "optB88-vdW": 1.4, "HSE06-D3(BJ)": 1.32, "ωB97M-V": 1.21, "spread": "0.24 eV (17%)"}, "desorption_barrier_of_the_by_product_eV": {"r²SCAN+rVV10": 0.41, "rev-vdW-DF2": 0.37, "optB88-vdW": 0.4, "HSE06-D3(BJ)": 0.39, "ωB97M-V": 0.15, "spread": "0.26 eV (63%)"}, "vibrations": "calculated", "log10_prefactor_per_second_at_400_C": 10.5}, "log10_rate_of_the_fastest_reaction_per_site_per_second": {"r²SCAN+rVV10": [-7.9, -5.2, -3.6], "rev-vdW-DF2": [-7.3, -4.9, -3.4], "optB88-vdW": [-7.6, -3.5], "HSE06-D3(BJ)": [-7.6, -3.5], "ωB97M-V": [-9.5, -6.6, -4.7]}, "other_reactions": [{"equation": "MoO₂Cl* + H₂ → MoHOCl(OH)*", "r²SCAN+rVV10": {"top_eV": 1.35, "reaction_energy_eV": 0.51}, "notes_on_the_results": {"doubts": ["At 400 °C its product mostly falls back."]}}], "notes_on_the_results": {"doubts": ["D3's coefficients for Mo switch near these structures, by a step of about 0.09 eV for each such atom, so HSE06-D3(BJ)'s values are less sure."]}}}}